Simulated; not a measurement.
{"conductor": "W (bcc)", "space_group": "Im-3m (229)", "shape": "a free-standing (110) film", "atoms_in_the_bare_cut's_repeat": "W5", "cover_on_the_upper_face": "H", "nominal_thickness_nm_at_r²SCAN's_lattice": 1.12, "series": ["The (110) films of W (bcc), with H on the upper face", "Covers on the 1.12 nm (110) film of W (bcc)"], "about": "The ballistic conductance counts the channels that are open along the current, with the atoms at rest. It's the most that this perfect periodic structure could pass, with ideal contacts, and isn't a resistivity: a real line conducts far less once it's longer than a mean free path, and roughness can scatter its surface's states most.", "method": "Plane-wave PAW DFT in VASP, in r²SCAN, PBEsol, RPBE and PBEsol+SOC, at 450 eV, with the datasets H and W_sv, about 13 Å of vacuum and no dipole correction. The structure is r²SCAN's, and in PBEsol and RPBE it's scaled evenly to that method's own bulk volume, without being relaxed again. PBEsol+SOC adds spin–orbit coupling to PBEsol's converged potential, without further self-consistency. The self-consistent run, which gives the work function, has a Gaussian smearing of 0.06 eV, and k-points that span 60 Å or more. In its fixed potential we took the bands and their slopes at 165 k-points in r²SCAN. Our own script then continued each level linearly across its cell of that mesh, found the chemical potential at 300 K, and averaged the number of open channels over the electrons' energies. The bulk's values are calculated likewise, along the same direction. The nominal thickness is that of a layer that holds the conductor's atoms at the bulk's mean volume for an atom. The adsorption energy is over the bare film and half of a molecule of H2, at 0 K and with no zero-point energy, so a negative one binds. 1 fΩ m² is 10⁻¹⁵ Ω m², and one quantum is 77.5 µS.", "structure_found_by": "It's a flat cut through the crystal. It keeps r²SCAN's bulk lattice along its plane, in the shortest repeat. PBEsol relaxed all its atoms, both as cut and from a shaken start with no symmetry. The shaken one ended no lower, to within 4 meV, so r²SCAN then relaxed the other. Longer repeats and other packings weren't searched, so it needn't be the lowest form, and a real film might reconstruct or break up. One H atom in each 2 of those repeats was then set on the upper face at 6 places in turn, and the whole film was shaken and relaxed in PBEsol. Those ended up to 0.00 eV apart, and r²SCAN relaxed the lowest, in any symmetry that it nearly had and that cost it no energy. Other coverages, other orders and starts beneath the face weren't tried. The cover has one atom in every 2 repeats of the bare film, or 7.0 per nm². It's perfectly ordered, so it changes the bands but scatters nothing. Its atoms lie 3.2 Å apart, in rows that are 4.5 Å apart and run at 55° to [1-1-1] and 0° to [001]. r²SCAN's relaxation has 0.1 eV of smearing, and k-points that span 40 Å or more. With those it also tried a start with parallel moments and one with mixed signs. No moment of 0.1 μB stayed that lowers the cell by 3 meV, so the final runs start with no spin.", "tests": "Our sums gave free electrons' exact conductance within 1% in one, two and three dimensions, but they can miscount at a node or a small gap, usually upwards, unless the mesh there is very fine. Several metals' bulk conductances are within about 1% of those that a second code, our DFT code, gave by another method, and CoSi's and CuAl2's within 3%. A finer mesh moved most tested bulks' by at most about 1%. In seven films, of Cu, Ru, Mo, NiAl, MoP, CoSi and NbAs, a cutoff of 600 eV, 5 Å more vacuum, denser k-points or a finer mesh for the bands moved r²SCAN's conductance by at most 1.1%, its excess energy by 0.4% and its work function by 0.03 eV (0.7%). ", "lab_check": "The conductance hasn't been checked against measurements. The work functions missed our check, on 24 clean faces of ten elements, in films of 1.5 nm or more, against Derry, Kern and Worth's recommended values (as arXiv:1902.07811 quotes them). On average r²SCAN's were 0.28 eV (5.9%) off, PBEsol's 0.20 eV (4.2%) and RPBE's 0.41 eV (8.7%), mostly too low, where our mark was 5%. Their changes between faces were 38 to 43% off, against a mark of 35%, though about 89% had the right sign.", "results": {"r²SCAN": {"ballistic_conductance_along": {"[1-1-1]": {"in_quanta_of_2e2_over_h_per_nm_of_width": 14.8, "per_area_of_the_cross_section_per_fOhm_m2": 1.02, "the_bulk's_per_fOhm_m2": 0.834, "over_the_bulk's": 1.23, "over_the_bare_film's": 0.904, "quanta_with_the_chemical_potential_shifted_by_eV": {"-0.2": 12.6, "-0.1": 14.0, "+0.1": 15.1, "+0.2": 15.9}, "conductivity_over_the_bulk's_if_all_states_had_one_lifetime": 0.798}, "[001]": {"in_quanta_of_2e2_over_h_per_nm_of_width": 14.5, "per_area_of_the_cross_section_per_fOhm_m2": 1.0, "the_bulk's_per_fOhm_m2": 0.875, "over_the_bulk's": 1.14, "over_the_bare_film's": 0.82, "quanta_with_the_chemical_potential_shifted_by_eV": {"-0.2": 13.0, "-0.1": 14.1, "+0.1": 15.2, "+0.2": 16.3}, "conductivity_over_the_bulk's_if_all_states_had_one_lifetime": 0.796}}, "density_of_states_at_the_chemical_potential_per_eV_and_atom_of_the_conductor": 0.679, "the_bulk's_density_of_states": 0.37, "mean_of_the_two_faces'_work_functions_eV": 4.7, "adsorption_energy_eV_per_atom": -0.82}, "PBEsol": {"lengths_scaled_by": 0.9949, "ballistic_conductance_along": {"[1-1-1]": {"in_quanta_of_2e2_over_h_per_nm_of_width": 15.8, "per_area_of_the_cross_section_per_fOhm_m2": 1.1, "the_bulk's_per_fOhm_m2": 0.953, "over_the_bulk's": 1.15, "over_the_bare_film's": 0.895, "quanta_with_the_chemical_potential_shifted_by_eV": {"-0.2": 13.6, "-0.1": 14.8, "+0.1": 16.3, "+0.2": 16.9}, "conductivity_over_the_bulk's_if_all_states_had_one_lifetime": 0.772}, "[001]": {"in_quanta_of_2e2_over_h_per_nm_of_width": 15.6, "per_area_of_the_cross_section_per_fOhm_m2": 1.08, "the_bulk's_per_fOhm_m2": 0.989, "over_the_bulk's": 1.09, "over_the_bare_film's": 0.842, "quanta_with_the_chemical_potential_shifted_by_eV": {"-0.2": 13.8, "-0.1": 14.5, "+0.1": 16.5, "+0.2": 16.7}, "conductivity_over_the_bulk's_if_all_states_had_one_lifetime": 0.785}}, "density_of_states_at_the_chemical_potential_per_eV_and_atom_of_the_conductor": 0.711, "the_bulk's_density_of_states": 0.442, "mean_of_the_two_faces'_work_functions_eV": 4.77, "adsorption_energy_eV_per_atom": -0.91}, "RPBE": {"lengths_scaled_by": 1.008, "ballistic_conductance_along": {"[1-1-1]": {"in_quanta_of_2e2_over_h_per_nm_of_width": 15.0, "per_area_of_the_cross_section_per_fOhm_m2": 1.03, "the_bulk's_per_fOhm_m2": 0.862, "over_the_bulk's": 1.19, "over_the_bare_film's": 0.893, "quanta_with_the_chemical_potential_shifted_by_eV": {"-0.2": 13.1, "-0.1": 14.3, "+0.1": 15.8, "+0.2": 16.4}, "conductivity_over_the_bulk's_if_all_states_had_one_lifetime": 0.801}, "[001]": {"in_quanta_of_2e2_over_h_per_nm_of_width": 15.2, "per_area_of_the_cross_section_per_fOhm_m2": 1.04, "the_bulk's_per_fOhm_m2": 0.901, "over_the_bulk's": 1.16, "over_the_bare_film's": 0.869, "quanta_with_the_chemical_potential_shifted_by_eV": {"-0.2": 12.9, "-0.1": 14.2, "+0.1": 16.0, "+0.2": 16.6}, "conductivity_over_the_bulk's_if_all_states_had_one_lifetime": 0.818}}, "density_of_states_at_the_chemical_potential_per_eV_and_atom_of_the_conductor": 0.739, "the_bulk's_density_of_states": 0.428, "mean_of_the_two_faces'_work_functions_eV": 4.54, "adsorption_energy_eV_per_atom": -0.63}, "PBEsol+SOC": {"lengths_scaled_by": 0.9949, "ballistic_conductance_along": {"[1-1-1]": {"in_quanta_of_2e2_over_h_per_nm_of_width": 14.0, "per_area_of_the_cross_section_per_fOhm_m2": 0.97, "the_bulk's_per_fOhm_m2": 0.869, "over_the_bulk's": 1.12, "over_the_bare_film's": 0.865, "quanta_with_the_chemical_potential_shifted_by_eV": {"-0.2": 12.6, "-0.1": 13.0, "+0.1": 14.9, "+0.2": 15.3}, "conductivity_over_the_bulk's_if_all_states_had_one_lifetime": 0.759}, "[001]": {"in_quanta_of_2e2_over_h_per_nm_of_width": 13.9, "per_area_of_the_cross_section_per_fOhm_m2": 0.965, "the_bulk's_per_fOhm_m2": 0.89, "over_the_bulk's": 1.08, "over_the_bare_film's": 0.86, "quanta_with_the_chemical_potential_shifted_by_eV": {"-0.2": 12.3, "-0.1": 12.7, "+0.1": 15.2, "+0.2": 15.4}, "conductivity_over_the_bulk's_if_all_states_had_one_lifetime": 0.766}}, "density_of_states_at_the_chemical_potential_per_eV_and_atom_of_the_conductor": 0.664, "the_bulk's_density_of_states": 0.411}}, "agreement_on_the_conductance_per_area": {"[1-1-1]": {"range_across_methods_as_percent_of_their_mean": 12, "it_is": "above the bulk's in every method"}, "[001]": {"range_across_methods_as_percent_of_their_mean": 11, "it_is": "above the bulk's in every method"}}, "inside_the_film": {"about": "In r²SCAN. The shares of the conductance along [1-1-1] weigh each state by its projections on the atoms' spheres, which favour d orbitals.", "layers": 5, "spacings_of_the_top_layers_in_the_bulk_and_here_A": [[2.244, 2.181], [2.244, 2.248], [2.244, 2.252]], "the_cover": {"atoms_per_nm2": 7.0, "height_over_the_conductor's_highest_atom_A": 1.06, "bonds_within_1.25_times_its_shortest_A": {"W": [1.92, 2.03, 2.03]}, "percent_of_the_conductance": 0.3}, "percent_of_the_conductance_by_layer_from_the_top": [["W2", 27.6], ["W2", 14.7], ["W2", 14.4], ["W2", 13.5], ["W2", 29.5]]}, "structure_in_r²SCAN": {"repeat_A": [[1.8318, 2.5906, 0.0], [-3.6636, 2.5906, 0.0]], "currents'_directions": {"[1-1-1]": [1.0, 0.0, 0.0], "[001]": [0.577, 0.816, 0.0]}, "atoms_A": [["W", 0.034, -0.048, 7.562], ["W", 0.951, 1.247, 9.721], ["W", 0.035, -0.048, 11.974], ["W", 0.96, 1.241, 14.219], ["W", 0.073, -0.075, 16.417], ["W", -0.881, 2.542, 7.559], ["W", 0.035, 3.838, 9.722], ["W", -0.88, 2.542, 11.973], ["W", 0.036, 3.837, 14.225], ["W", -0.879, 2.541, 16.389], ["H", 0.418, 1.624, 17.473]]}, "run_times": ["r²SCAN relaxation of a bulk crystal, in VASP, 2 runs (1 atoms): 13 to 32 s each on 16 vCPUs (AMD EPYC, Intel Xeon).", "r²SCAN bands of a bulk crystal, in VASP (1 atoms): 272 s on 16 vCPUs (AMD EPYC).", "PBEsol relaxation of a bulk crystal, in VASP, 2 runs (1 atoms): 5 to 12 s each on 16 vCPUs (AMD EPYC).", "PBEsol bands of a bulk crystal, in VASP (1 atoms): 67 s on 16 vCPUs (Intel Xeon).", "RPBE relaxation of a bulk crystal, in VASP, 2 runs (1 atoms): 11 to 16 s each on 16 vCPUs (AMD EPYC, Intel Xeon).", "RPBE bands of a bulk crystal, in VASP (1 atoms): 48 s on 16 vCPUs (Intel Xeon).", "PBEsol bands with spin–orbit coupling of a bulk crystal, in VASP (1 atoms): 193 s on 16 vCPUs (Intel Xeon).", "PBEsol relaxation of a film, in VASP, 9 runs (5 to 11 atoms): 102 to 1,721 s each on 16 vCPUs (AMD EPYC, Intel Xeon).", "r²SCAN relaxation of a film, in VASP, 2 runs (5 to 11 atoms): 196 to 882 s each on 16 vCPUs (AMD EPYC).", "r²SCAN single point of a film, in VASP, 5 runs (5 to 11 atoms): 135 to 727 s each on 16 vCPUs (AMD EPYC, Intel Xeon).", "r²SCAN bands of a film, in VASP, 2 runs (5 to 11 atoms): 1,572 to 1,584 s each on 16 vCPUs (AMD EPYC, Intel Xeon).", "r²SCAN single point of a bulk crystal, in VASP (1 atoms): 51 s on 16 vCPUs (Intel Xeon).", "PBEsol bands of a film, in VASP, 2 runs (5 to 11 atoms): 620 to 699 s each on 16 vCPUs (AMD EPYC, Intel Xeon).", "PBEsol single point of a bulk crystal, in VASP (1 atoms): 38 s on 16 vCPUs (Intel Xeon).", "RPBE bands of a film, in VASP, 2 runs (5 to 11 atoms): 706 to 752 s each on 16 vCPUs (AMD EPYC, Intel Xeon).", "RPBE single point of a bulk crystal, in VASP (1 atoms): 40 s on 16 vCPUs (Intel Xeon).", "PBEsol bands with spin–orbit coupling of a film, in VASP, 2 runs (5 to 11 atoms): 2,676 to 2,853 s each on 16 vCPUs (AMD EPYC, Intel Xeon).", "PBEsol relaxation of a film, in VASP, which ended unfinished (11 atoms): 2,126 s on 16 vCPUs (Intel Xeon).", "r²SCAN relaxation of a molecule, in VASP, 2 runs (2 atoms): 26 to 31 s each on 16 vCPUs (AMD EPYC).", "r²SCAN single point of a molecule, in VASP (2 atoms): 12 s on 16 vCPUs (AMD EPYC).", "PBEsol single point of a film, in VASP (5 atoms): 66 s on 16 vCPUs (Intel Xeon).", "PBEsol relaxation of a molecule, in VASP, 2 runs (2 atoms): 6 to 11 s each on 16 vCPUs (AMD EPYC, Intel Xeon).", "PBEsol single point of a molecule, in VASP (2 atoms): 7 s on 16 vCPUs (AMD EPYC).", "RPBE single point of a film, in VASP (5 atoms): 89 s on 16 vCPUs (AMD EPYC).", "RPBE relaxation of a molecule, in VASP, 2 runs (2 atoms): 6 to 25 s each on 16 vCPUs (AMD EPYC).", "RPBE single point of a molecule, in VASP (2 atoms): 8 s on 16 vCPUs (AMD EPYC)."]}